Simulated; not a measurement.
{"formula": "Sr4N2ICl", "space_group": "R-3m", "property": "band gap", "method": {"name": "HSE06, without phonons or spin–orbit coupling, but for the values that name the coupling", "program": "dft", "known_error": "In our tests on 150 semiconductors to which it gave 1 to 4 eV, HSE06 missed the measured gap by 0.3 eV on average, and was up to about 1 eV too narrow in ionic ones."}, "notes": ["The change that spin–orbit coupling makes to the gap is from HSE06 made self-consistent with it.", "Coordinates of k are in the reciprocal axes of the conventional cell."], "values": {"band_gap_eV": 2.87, "gap_type": "direct", "valence_top_at": "zone-boundary point k = (0, 0.5, 1)", "conduction_bottom_at": "zone-boundary point k = (0, 0.5, 1)", "least_direct_gap_eV": 2.87, "band_gap_with_spin_orbit_eV": 2.86, "least_direct_gap_with_spin_orbit_eV": 2.86}, "structure": {"cell": {"a": 3.935, "c": 44.026}, "sites": [["Sr", "6c", 0, 0, 0.1182], ["Sr", "6c", 0, 0, 0.3914], ["N", "6c", 0, 0, 0.2451], ["I", "3a", 0, 0, 0], ["Cl", "3b", 0, 0, 0.5]], "relaxed_in": "r²SCAN+rVV10", "starting_structure": "a calculated one, made by putting other elements into a structure from the Materials Project or the Crystallography Open Database and relaxing it with the learned potential PET-OMat"}, "ground_state": {"method": "r²SCAN+rVV10", "program": "dft", "energy_above_hull_meV_per_atom": 4, "band_gap_eV": 2.18, "band_gap_with_spin_orbit_eV": 2.16, "magnetic_order": "none"}, "run_times": {"this_property": ["HSE06 single point with band energies, 2 runs (8 atoms): 8 s (25 k-points, bands at 1 k-point) and 24 s (64 k-points, bands at 2 k-points) on 16 vCPUs (Intel Xeon).", "HSE06+SOC single point with band energies (8 atoms, 25 k-points, bands at 1 k-point): 58 s on 16 vCPUs (Intel Xeon).", "Together these used 24 vCPU-minutes."]}}